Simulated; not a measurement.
{"formula": "Na3IrCl7", "space_group": "Cm", "property": "Mössbauer parameters", "of": {"nucleus": "193Ir"}, "method": {"name": "r²SCAN+rVV10", "program": "dft", "known_error": "These runs use the DFT code's usual PAW data, as the ground state did."}, "notes": ["The hyperfine field rests on the calculated magnetic order, leaves out its orbital and dipolar parts, which can be as large, and isn't given as a value. It has hardly been tested at this nucleus, and may be several times off.", "Spin–orbit coupling is left out, which can move the gradients at and beside Ir. In our tests it moved some heavy elements' by next to nothing, and Bi's in Bi₂Se₃ by over half.", "The gradients are those of the magnetic state, whose order, uneven filling of the orbitals or slight distortion can give a site a gradient or an asymmetry that the structure's symmetry forbids.", "The gradient at Ir depends on how its open d shell is filled, which spin–orbit coupling, left out here, can change. In our tests on four salts of Fe with nearly degenerate d orbitals, the splittings were mostly 1.6 to 3 times too large.", "The remaining notes are on the crystal's structure and ground state.", "Without a U, the gap in r²SCAN+rVV10 of a compound with moments on an open d shell can be several times too narrow.", "The magnetic orders were compared without spin–orbit coupling, which is strong on Ir, and can change which is lowest.", "r²SCAN+rVV10 can choose the wrong magnetic order, or give one to a crystal that really has none."], "caution": "The crystal's structure or ground state is in some doubt; see the notes after the results.", "values": {"sites": {"Ir": {"isomer_shift_mm_per_s": -1.11, "quadrupole_splitting_mm_per_s": -4.94, "Vzz_1e21_V_per_m2": -32.0, "asymmetry": 0.02, "Vzz_axis": "towards a neighbouring Cl", "contact_hyperfine_field_T": null}}}, "structure": {"cell": {"a": 10.625, "b": 8.454, "c": 6.64, "beta": 95.69}, "sites": [["Na", "2a", 0, 0, 0], ["Na", "4b", 0.1662, 0.273, 0.4752], ["Ir", "2a", 0.6604, 0, 0.975], ["Cl", "2a", 0.0669, 0, 0.3918], ["Cl", "2a", 0.5317, 0, 0.2441], ["Cl", "2a", 0.7934, 0, 0.7066], ["Cl", "4b", 0.0326, 0.3068, 0.8083], ["Cl", "4b", 0.2872, 0.3052, 0.1307]], "relaxed_in": "r²SCAN+rVV10", "starting_structure": "a calculated one from the Alexandria database"}, "ground_state": {"method": "r²SCAN+rVV10", "program": "dft", "energy_above_hull_meV_per_atom": 82, "magnetic_order": "ferromagnetic", "kind_of_order_is_decided_in_this_method": false}, "notes_on_the_results": {"notes": ["The parameters are for atoms at rest. Velocities are for the γ ray of 73 keV. The splitting has the sign of eQVzz, for the ground level's tabulated quadrupole moment Q of +751 mb (Stone, IAEA, INDC(NDS)-0833, 2021).", "At Ir the calculation gives a contact hyperfine field of −25.4 T, counted as positive along the crystal's net spin moment.", "By Löwdin's projections in the DFT code, Ir's d orbitals hold 7.38 electrons, and dxy + dx²−y² − (dxz + dyz)/2 − dz² is −0.53, with z along the axis of Vzz. These counts move charge from anions to cations, so they compare only between sites with like neighbours, and to about 0.03 electron. A positive imbalance makes Vzz more positive, but uneven p orbitals, which aren't counted, often outweigh it.", "The isomer shift is against Ir metal, from the density at the nucleus by a straight line that is fitted to the measured shifts of 7 sites. So few sites make the known error itself unsure, and five of them are complex ions, which we calculated in salts of our own choice.", "The remaining notes are on the crystal's structure and ground state.", "The magnetic order is undecided, since the lowest states are too close to rank with confidence.", "The gap depends on the order: in r²SCAN+rVV10 and on the same k-points, another state, with opposed spins and no net moment, has a gap that is 0.13 eV wider.", "We don't give the band gap with spin–orbit coupling, which is in doubt."]}, "run_times": {"this_property": ["r²SCAN+rVV10 single point with electric field gradients (11 atoms, 144 k-points, spin-polarised): 4.4 min on 4 vCPUs (Intel Xeon).", "r²SCAN+rVV10 single point (11 atoms, 144 k-points, spin-polarised): 59 s on 16 vCPUs (Intel Xeon).", "Together these used 33 vCPU-minutes."]}}